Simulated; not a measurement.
{"property": "local vibrational modes of a defect", "host": "bulk 2H-MoS₂", "formula": "MoS2", "defect": "O on a site of S paired with P on a site of S", "symbol": "O_S–P_S", "charge": "-1", "space_group_of_the_host": "P6_3/mmc", "series": ["Local modes of O on a site of S paired with another defect, in bulk 2H-MoS₂", "Local modes of O_S–P_S in bulk 2H-MoS₂, by charge", "Local modes of O_S–P_S(-1) across hosts"], "method": "Every value is calculated by DFT, and not measured, in the plane-wave PAW program VASP 6.6.1, and is in the meta-GGA r²SCAN unless it's under another method's name. The cell has 72 sites, on the measured lattice (Physical Review B 65, 0921051, 2002), with one mean-value k-point, a cutoff of 500 eV and the PAW files Mo_sv_GW, O_GW_new, P_GW and S_GW. Its charge has a uniform background, and its forces no correction for that. Each run began with a rough one in PBEsol, from neutral atoms, whose mismatch in charge can set off a BRMIX warning there. The form and spin that it starts from were the lowest at this charge in HSE06, in a search of many sites, shapes and spins in our DFT code, on an earlier build, in which this charge is stable for some Fermi levels. That leaves out states whose carrier spreads into the host's bands. Such a search misses a lower form in about 4% of cases. r²SCAN relaxed that start, and moved each light atom (O#1 and P#2) by ±0.02 Å along three axes. The other force constants began as the perfect supercell's in r²SCAN, with guessed springs for new bonds. Those that a local mode needs were then calculated, by further moves along it, until at least 95% of it lay along calculated moves. That analysis is by our own code. To compare methods, the screened hybrid HSE06 and the GGAs PBEsol and RPBE were each set to relax the defect in that cell, and to move it there along the highest of those modes, up to three (only the highest of a degenerate set), allowing for a small change in their shape. All keep that one lattice. Each method's own would change its values. There is no dispersion term, spin–orbit coupling, temperature or zero-point expansion of the lattice.", "lab_check": "For modes of heavier atoms, r²SCAN passed a check against 45 measured lines in semiconductors, with none in an oxide. It found no mode for one. Its harmonic values of the rest were 2.0% off on average and 9% at worst, and its changes between defects in one host were 8% off, with the right sign in 269 of the 270 that were over 3%. HSE06 was about 2% off, and PBEsol and RPBE 3 to 4% too low. Over both H and heavier atoms, 45 isotope shifts were 4.6% off. Most of the measured lines were read in abstracts, reviews and tables, and no mode in a gap of the host's bands was among them.", "known_error": "In 95 defects in oxides, nitrides and other crystals with wide gaps, a cell of about twice this size changed local modes by 0.5% on average and 2.6% at most, but for one that relaxed otherwise. A 2×2×2 k-mesh changed those of about 120 defects by 0.2% on average and 3% at most. Harder PAW files at 950 eV changed 115 defects' modes by 0.5% on average and 7% at most. Moving every atom changed three defects' by at most 0.2%. A mode near a band's edge can count as local in one cell and not in another, and one can be missed if it's weakly localised, above all in a gap, or if it lies mostly on a displaced neighbour. Under 1,000 cm⁻¹ HSE06's values, which come from its forces, are now and then rough. ", "definitions": "A local mode here lies outside the perfect crystal's phonon bands (over 1% above their top, or in a gap and 2.5% clear of them), and has at least 30% of its kinetic energy on the light atoms and their neighbours. The defect's other atoms may have modes of their own, which are given apart, and only where they were calculated and lie over 2% above the bands. The point group is that of the atoms within about 3 Å of the defect, to 0.05 Å. Modes that it makes degenerate are given as one, at their mean, since the cell's shape and its k-points can split them, and can lower the point group too. Wavenumbers are harmonic unless they're called anharmonic, and are for each element's commonest isotope. Whether a mode shows in infrared absorption or Raman scattering isn't calculated. A light atom's force constants and own wavenumbers are with every other atom held, along its three principal axes, and aren't lines of a spectrum. Its quartiles are those of the wavenumbers among which its kinetic energy along that axis is shared once all atoms move. Inside the host's bands these are rough, since they rest mostly on the perfect crystal's force constants, and are no sharp lines. A small v is a vacancy.", "structure_in_r²SCAN": {"shape": "One O lies 0.47 Å from a 3-fold site of S, with 3 Mo at 2.06 Å. One P lies on a 3-fold site of S, with 3 Mo at 2.44 Å and 1 O at 2.80 Å. Those two atoms are 2.80 Å apart.", "point_group": "C3v", "atoms_Å": {"O#1": "0.000 0.000 0.000", "P#2": "0.001 0.003 2.802", "Mo#3": "-1.512 0.871 1.100", "Mo#4": "1.511 0.871 1.100", "Mo#5": "-0.001 -1.742 1.104"}, "largest_force_left_eV/Å": 0.003}, "electrons_in_r²SCAN": {"net_spin_μB": 0, "least_gap_within_one_spin_at_the_k_point_eV": 1.31, "energies_of_other_net_spins_above_it_unrelaxed_eV": {"2 μB": 1.31}}, "top_of_the_host's_phonon_bands_in_r²SCAN": "476 cm⁻¹, from the force constants of a perfect cell of 120 sites. Those lack the long-range field of the longest longitudinal optical waves, which may lie higher, or in a gap. Without that field a gap among the optical bands can also close, and a mode in it then isn't listed.", "local_modes": [{"r²SCAN_wavenumber_cm⁻¹": 556, "degeneracy": 1, "lies": "17% above the host's phonon bands", "shares_of_its_kinetic_energy": {"O#1": 0.83, "Mo#3": 0.04, "Mo#4": 0.04, "Mo#5": 0.04, "P#2": 0.03}, "moves_for_a_longest_of_1": {"O#1": "0.00 -0.01 -1.00", "P#2": "0.00 0.00 0.13", "Mo#3": "-0.04 0.03 0.06", "Mo#4": "0.04 0.03 0.06", "Mo#5": "0.00 -0.05 0.07"}, "changes_of_bonds_with_those_moves": {"O#1–Mo#4": 0.62, "O#1–Mo#3": 0.61, "O#1–Mo#5": 0.61, "O#1–P#2": 1.13}, "direction_of_O#1's_move": "0° from the c axis", "isotopes_in_r²SCAN": [{"change": "¹⁸O in place of ¹⁶O at O#1", "wavenumber_cm⁻¹": 530, "shift_cm⁻¹": -25.9}], "by_method_cm⁻¹": {"r²SCAN": 556, "HSE06": 567, "PBEsol": 539, "RPBE": 532}, "methods'_range_as_%_of_their_mean": 6.4}, {"r²SCAN_wavenumber_cm⁻¹": 486, "degeneracy": 2, "split_in_this_cell_into_cm⁻¹": [487, 484], "lies": "2% above the host's phonon bands, but so near them that the longest longitudinal optical waves, which the cell lacks, may reach it", "shares_of_its_kinetic_energy": {"O#1": 0.87, "Mo#5": 0.04, "Mo#3": 0.03, "Mo#4": 0.03}, "isotopes_in_r²SCAN": [{"change": "¹⁸O in place of ¹⁶O at O#1", "no_value": "It then mixes with other modes, or no longer counts as local."}], "by_method_cm⁻¹": {"r²SCAN": 487, "HSE06": 495, "PBEsol": 482, "RPBE": 470}, "methods'_range_as_%_of_their_mean": 5.3}, {"r²SCAN_wavenumber_cm⁻¹": 248, "degeneracy": 1, "lies": "in the gap between the host's phonon bands, from 241 to 287 cm⁻¹", "motion": "It's mostly a motion of other atoms, with under a tenth of its kinetic energy on O#1 and P#2.", "shares_of_its_kinetic_energy": {"Mo#4": 0.2, "Mo#3": 0.19, "Mo#5": 0.17, "P#2": 0.03}, "moves_for_a_longest_of_1": {"O#1": "0.00 0.02 -0.70", "P#2": "0.00 0.01 0.65", "Mo#3": "0.89 -0.40 -0.01", "Mo#4": "-0.90 -0.44 -0.01", "Mo#5": "0.03 0.92 -0.01"}, "changes_of_bonds_with_those_moves": {"O#1–Mo#4": -0.48, "O#1–Mo#3": -0.46, "O#1–Mo#5": -0.39, "P#2–Mo#4": -0.25, "P#2–Mo#5": -0.19, "P#2–Mo#3": -0.24, "O#1–P#2": 1.36}, "by_method_cm⁻¹": {"r²SCAN": 248, "HSE06": 253, "PBEsol": 242, "RPBE": 242}, "methods'_range_as_%_of_their_mean": 4.6}], "light_atoms_in_r²SCAN": [{"atom": "O#1", "neighbours_Å": {"Mo#4": 2.062, "Mo#3": 2.062, "Mo#5": 2.063}, "principal_axes": [{"axis": "0.00 0.01 1.00", "force_constant_eV/Å²": 16.1, "own_wavenumber_cm⁻¹": 523, "quartiles_cm⁻¹": [560, 560, 560]}, {"axis": "1.00 0.03 0.00", "force_constant_eV/Å²": 12.8, "own_wavenumber_cm⁻¹": 466, "quartiles_cm⁻¹": [490, 490, 490]}, {"axis": "-0.03 1.00 -0.01", "force_constant_eV/Å²": 12.6, "own_wavenumber_cm⁻¹": 463, "quartiles_cm⁻¹": [480, 480, 480]}]}, {"atom": "P#2", "neighbours_Å": {"Mo#4": 2.435, "Mo#5": 2.435, "Mo#3": 2.437, "O#1": 2.802}, "principal_axes": [{"axis": "0.00 0.01 1.00", "force_constant_eV/Å²": 16.9, "own_wavenumber_cm⁻¹": 385, "quartiles_cm⁻¹": [350, 420, 420]}, {"axis": "0.99 0.12 0.00", "force_constant_eV/Å²": 10.1, "own_wavenumber_cm⁻¹": 297, "quartiles_cm⁻¹": [290, 310, 330]}, {"axis": "-0.12 0.99 -0.01", "force_constant_eV/Å²": 9.84, "own_wavenumber_cm⁻¹": 294, "quartiles_cm⁻¹": [290, 310, 330]}]}], "bonds_by_method_Å": {"mean from O#1 to Mo#4, Mo#3 and Mo#5": {"r²SCAN": 2.062, "HSE06": 2.053, "PBEsol": 2.058, "RPBE": 2.078}, "mean from P#2 to Mo#4, Mo#5 and Mo#3": {"r²SCAN": 2.436, "HSE06": 2.428, "PBEsol": 2.445, "RPBE": 2.45}}, "host_crystal": {"primitive_cell_Å": ["3.1690 0.0000 0.0000", "-1.5845 2.7444 0.0000", "0.0000 0.0000 12.3240"], "supercell_matrices": {"72 sites": [[2, 4, 0], [2, -2, 0], [-1, 0, -1]]}}, "run_times": ["r²SCAN relaxation, force constants and local modes, in VASP, in the small cell (72 atoms): 2,875 s on 16 vCPUs (AMD EPYC).", "HSE06 relaxation and displacements, in VASP, in the small cell (72 atoms): 4,590 s on 32 vCPUs (AMD EPYC).", "PBEsol relaxation and displacements, in VASP, in the small cell (72 atoms): 833 s on 16 vCPUs (AMD EPYC).", "RPBE relaxation and displacements, in VASP, in the small cell (72 atoms): 546 s on 16 vCPUs (AMD EPYC).", "r²SCAN single point at another spin, in VASP, in the small cell (72 atoms): 234 s on 16 vCPUs (AMD EPYC)."]}